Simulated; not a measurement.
{"formula": "Lu3Mg2CrS8", "space_group": "R-3m", "property": "effective masses", "method": {"name": "r²SCAN without spin–orbit coupling or phonons, as the bare bands' conductivity masses, averaged over each edge's carriers at 300 K", "program": "The DFT code and BoltzTraP2 26.3.1", "known_error": "We have no test on magnets, whose masses depend strongly on the functional."}, "notes": ["A carrier's mass is the harmonic mean over directions.", "The distance to the next band is the least at one k-point, among the states within 0.1 eV of the edge.", "Spin–orbit coupling splits a degenerate valence top, and can make the holes' density-of-states mass lighter.", "The moments are held in their order, which a real crystal may have lost at 300 K. Another order, even of nearly the same energy, can halve or double a heavy mass.", "The remaining notes are on the crystal's structure and ground state.", "r²SCAN can choose the wrong magnetic order, or give one to a crystal that really has none."], "caution": "The crystal's structure or ground state is in some doubt; see the notes after the results.", "structure": {"cell": {"a": 7.644, "c": 18.498}, "sites": [["Lu", "9d", 0.5, 0, 0.5], ["Mg", "6c", 0, 0, 0.3744], ["Cr", "3a", 0, 0, 0], ["S", "6c", 0, 0, 0.2442], ["S", "18h", 0.1531, 0.8469, 0.079]], "relaxed_in": "r²SCAN", "starting_structure": "a calculated one from the Materials Project"}, "values": {"electron_mass_mₑ": 1.4, "electron_masses_by_direction_mₑ": {"in the ab plane": 1.2, "along c": 2.3}, "electron_density_of_states_mass_mₑ": 2.6, "effective_density_of_conduction_states_at_300_K_per_cm3": 1e+20, "distance_to_the_next_conduction_band_of_its_spin_eV": 0.27, "hole_mass_mₑ": 1.5, "hole_masses_by_direction_mₑ": {"in the ab plane": 1.2, "along c": 2.8}, "hole_density_of_states_mass_mₑ": 3.3, "effective_density_of_valence_states_at_300_K_per_cm3": 1.5e+20, "distance_to_the_next_valence_band_of_its_spin_eV": 0.0}, "ground_state": {"method": "r²SCAN", "program": "dft", "energy_above_hull_meV_per_atom": 38, "magnetic_order": "antiferromagnetic"}, "notes_on_the_results": {"notes": ["Two bands of one spin meet at the valence top, to within 5 meV.", "The magnetic cell is twice as large as the crystal's primitive cell. That folds the bands, so the next band can be the same one, brought from another wavevector.", "The remaining notes are on the crystal's structure and ground state.", "Without a U, the gap in r²SCAN of a compound with moments on an open d shell can be several times too narrow."]}, "run_times": {"this_property": ["r²SCAN single point with band energies, 9 runs (28 atoms, 64 k-points, spin-polarised): from 18 s (bands at 16 k-points) to 3.7 min (bands at 160 k-points) on 16 vCPUs (Intel Xeon), summing to 21 min.", "BoltzTraP2, band interpolation and Boltzmann transport (28 atoms, 16 bands, 413 irreducible k-points): 16 s on 4 vCPUs (AMD EPYC).", "Together these used 5.7 vCPU-hours."]}}